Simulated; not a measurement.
{"formula": "KLi2VS4", "space_group": "Ama2", "property": "spin–orbit splittings at the band edges", "method": {"name": "r²SCAN with spin–orbit coupling", "program": "dft", "known_error": "In our tests on 11 semiconductors with no atom heavier than tellurium, r²SCAN's split-off energies were typically 5% under the measured ones (in Carrier and Wei, arXiv:cond-mat/0403409), while its gaps are usually too narrow, and its spin splittings have had only one test against measurement (Sakano et al., arXiv:1205.3005)."}, "notes": ["The bands, and so the gap, were made self-consistent with spin–orbit coupling, with no atom moved.", "Coordinates of k are in the reciprocal axes of the conventional cell.", "The remaining notes are on the crystal's structure and ground state.", "The gap in r²SCAN+rVV10 is typically 20 to 30% too narrow, by our tests."], "structure": {"cell": {"a": 7.279, "b": 18.375, "c": 5.731}, "sites": [["K", "4b", 0.25, 0.1875, 0], ["Li", "4a", 0, 0, 0.2988], ["Li", "4b", 0.25, 0.3908, 0.233], ["V", "4b", 0.25, 0.3793, 0.7329], ["S", "4b", 0.25, 0.2896, 0.5009], ["S", "4b", 0.25, 0.4796, 0.5341], ["S", "8c", 0.0099, 0.3776, 0.9513]], "relaxed_in": "r²SCAN+rVV10", "starting_structure": "a guess, made by putting other elements into another crystal's structure, and relaxing or resizing it with learned potentials"}, "values": {"r²SCAN_gap_without_the_coupling_eV": 1.68, "r²SCAN_gap_with_the_coupling_eV": 1.68, "valence_top_at": "zone-boundary point k = (0, 1, 0)", "conduction_bottom_at": "zone-boundary point k = (0, 1, 0)", "valence_spin_splitting_meV": 0, "valence_spin_splitting_coefficient_α_eV_Å": "under 0.05", "conduction_spin_splitting_meV": 4, "conduction_spin_splitting_coefficient_α_eV_Å": "under 0.05"}, "ground_state": {"method": "r²SCAN+rVV10", "program": "dft", "energy_above_hull_meV_per_atom": 19, "magnetic_order": "none"}, "notes_on_the_results": {"notes": ["Without the coupling, neither edge is a threefold level that lies clear of the other bands, so no split-off energy is given.", "Spins at the valence edge: the band's two branches lie within 1 meV of each other. Near the zone-boundary point k = (0, 1, 0) they have no splitting that is linear in k, or one with a coefficient under 0.05 eV Å. The fit gives about 0.006, which is too small to be resolved here.", "Spins at the conduction edge: the band's two branches lie 4.4 meV apart. The edge lies 0.114 Å⁻¹ from the zone-boundary point k = (0, 1, 0), where time reversal makes them meet, and under 1 meV lower than the band there. Near that point they have no splitting that is linear in k, or one with a coefficient under 0.05 eV Å. The fit gives about 0.023, which is too small to be resolved here."]}, "run_times": {"this_property": ["r²SCAN single point, 2 runs (16 atoms): 17 s (24 k-points) and 36 s (120 k-points) on 4 vCPUs (Intel Xeon).", "r²SCAN single point with band energies (16 atoms, 24 k-points, bands at 49 k-points): 15 s on 16 vCPUs (Intel Xeon).", "r²SCAN single point with band energies (16 atoms, 24 k-points, bands at 4 k-points): 18 s on 4 vCPUs (Intel Xeon).", "r²SCAN+SOC single point with band energies (16 atoms, 24 k-points, with a search for the band edges over many further k-points): 59 s on 16 vCPUs (Intel Xeon).", "Together these used 24 vCPU-minutes."]}}